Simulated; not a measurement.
{"formula": "Sr2PdHfO6", "space_group": "Fm-3m", "property": "spin–orbit splittings at the band edges", "method": {"name": "r²SCAN with spin–orbit coupling", "program": "dft", "known_error": "In our tests on 11 semiconductors with no atom heavier than tellurium, r²SCAN's split-off energies were typically 5% under the measured ones (in Carrier and Wei, arXiv:cond-mat/0403409), while its gaps are usually too narrow, and its spin splittings have had only one test against measurement (Sakano et al., arXiv:1205.3005)."}, "notes": ["The bands, and so the gap, were made self-consistent with spin–orbit coupling, with no atom moved.", "The crystal has an inversion, which with time reversal keeps every level twofold, so no band's spins are split.", "The remaining notes are on the crystal's structure and ground state.", "In our tests on compounds of Rh, Ir, Pd, Pt or Au with oxygen or a halogen, the gap in r²SCAN was typically 30 to 50% narrower than HSE06's, which may itself be too wide."], "structure": {"cell": {"a": 8.019}, "sites": [["Sr", "8c", 0.25, 0.25, 0.25], ["Pd", "4a", 0, 0, 0], ["Hf", "4b", 0.5, 0.5, 0.5], ["O", "24e", 0.246, 0, 0]], "relaxed_in": "r²SCAN", "starting_structure": "a calculated one from the Alexandria database"}, "values": {"r²SCAN_gap_without_the_coupling_eV": 1.81, "r²SCAN_gap_with_the_coupling_eV": 1.77, "valence_top_at": "X", "conduction_bottom_at": "X", "valence_spin_splitting_meV": 0, "valence_spin_splitting_coefficient_α_eV_Å": 0, "conduction_spin_splitting_meV": 0, "conduction_spin_splitting_coefficient_α_eV_Å": 0}, "ground_state": {"method": "r²SCAN", "program": "dft", "energy_above_hull_meV_per_atom": 14, "magnetic_order": "none"}, "notes_on_the_results": {"notes": ["Without the coupling, neither edge is a threefold level that lies clear of the other bands, so no split-off energy is given.", "The remaining notes are on the crystal's structure and ground state.", "The crystal lies 14 meV per atom above another structure of this formula, one built by analogy with a form of Sr₂HfSnO₆, in space group P2_1/c."]}, "run_times": {"this_property": ["r²SCAN+SOC single point with band energies (10 atoms, 4×4×4 k-mesh, with a search for the band edges over many further k-points): 6 s on 16 vCPUs (AMD EPYC)."]}}